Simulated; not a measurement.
{"formula": "HgBeO2", "space_group": "I-42d", "property": "band gap", "method": {"name": "HSE06, without phonons or spin–orbit coupling, but for the values that name the coupling", "program": "dft", "known_error": "In our tests on 150 semiconductors to which it gave 1 to 4 eV, HSE06 missed the measured gap by 0.3 eV on average, and was up to about 1 eV too narrow in ionic ones."}, "notes": ["HSE06's band edges were sought on its k-mesh, at points where the ground state's bands lie at or near their edges, and where its own levels pointed to a narrower gap. So a place that symmetry doesn't fix is usually taken from those bands, and is only rough.", "The change that spin–orbit coupling makes to the gap is from HSE06 made self-consistent with it.", "Coordinates of k are in the reciprocal axes of the conventional cell."], "structure": {"cell": {"a": 4.696, "c": 7.843}, "sites": [["Hg", "4a", 0, 0, 0], ["Be", "4b", 0, 0, 0.5], ["O", "8d", 0.3635, 0.25, 0.125]], "relaxed_in": "r²SCAN", "starting_structure": "a calculated one from the Alexandria database"}, "values": {"band_gap_eV": 1.34, "gap_type": "indirect", "valence_top_at": "near k = (0.61, 0, 0.03)", "conduction_bottom_at": "Γ", "least_direct_gap_eV": 1.67, "least_direct_gap_at": "Γ", "band_gap_with_spin_orbit_eV": 1.32, "least_direct_gap_with_spin_orbit_eV": 1.63}, "ground_state": {"method": "r²SCAN", "program": "dft", "energy_above_hull_meV_per_atom": 148, "band_gap_eV": 0.49, "band_gap_with_spin_orbit_eV": 0.45, "magnetic_order": "none"}, "run_times": {"this_property": ["HSE06 single point with band energies, 2 runs (8 atoms, bands at 1 k-point): 10 s (75 k-points) and 21 s (6×6×6 k-mesh) on 16 vCPUs (AMD EPYC).", "HSE06+SOC single point with band energies (8 atoms, 75 k-points, bands at 1 k-point): 47 s on 16 vCPUs (AMD EPYC).", "Together these used 21 vCPU-minutes."]}}